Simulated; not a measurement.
{"formula": "CuF2", "space_group": "P2_1/c", "property": "relaxed structure and ground state", "method": {"name": "r²SCAN+rVV10", "program": "dft", "in_general": "The crystal is relaxed with density functional theory in a plane-wave PAW code, using r²SCAN+rVV10, with spin. That is r²SCAN, a meta-GGA functional, with the nonlocal rVV10 term for dispersion forces. DFT starts from a learned potential's guess (PET-MAD or PET-OMat) where that lies near the starting structure, and from the starting structure too where the guess goes far. A few collinear magnetic orders are tried wherever a moment survives, and the relaxation keeps the starting symmetry unless such an order lowers it. All this is at 0 K, for perfectly ordered crystals, without zero-point energy, spin–orbit coupling or a Hubbard U."}, "structure": {"cell": {"a": 3.311, "b": 4.507, "c": 5.289, "beta": 120.91}, "sites": [["Cu", "2a", 0, 0, 0], ["F", "4e", 0.2506, 0.1965, 0.7889]], "relaxed_in": "r²SCAN+rVV10", "starting_structure": "a measured one from the Crystallography Open Database", "before_relaxation": {"space_group": "P2_1/c", "cell": {"a": 3.309, "b": 4.569, "c": 5.362, "beta": 121.11}, "sites": [["Cu", "2a", 0, 0, 0], ["F", "4e", 0.2558, 0.2032, 0.7951]]}}, "values": {"volume_Å3_per_atom": 11.28, "density_g_per_cm3": 4.98, "formation_energy_eV_per_atom": -1.855, "cohesive_energy_eV_per_atom": 3.82, "band_gap_eV": 1.32, "least_direct_gap_eV": 1.52, "magnetic_order": "antiferromagnetic", "net_spin_moment_μB_per_formula_unit": 0.0, "largest_atomic_spin_moment_μB": 0.74}, "measured": ["Measured at an unlisted temperature: a = 3.309 Å, b = 4.569 Å, c = 5.362 Å and β = 121.11° (Fischer et al., Journal of Physics and Chemistry of Solids 35, 1683, 1974; COD 1533167). The relaxed volume is 2.4% smaller. In the measured cell, the relaxed fractional coordinates put every atom within 0.05 Å of its measured place."], "notes_on_the_results": {"notes": ["Relaxed CuF₂: space group P2_1/c, 6 atoms in the primitive cell, 11.28 Å³ per atom, 4.98 g/cm³", "Neighbours: Cu has 6 F (2 at 1.90, 2 at 1.92 and 2 at 2.31 Å) [CuF₆ octahedron, uneven bonds, angles 77 to 103°]. F has 3 Cu (1 at 1.90, 1 at 1.92 and 1 at 2.31 Å, the nearest two 131° apart). The shortest Cu–Cu distance is 3.31 Å.", "The strongest bonds, judged by their lengths, form a three-dimensional network, which would be layers without the Cu–F bonds of 2.31 Å or more.", "Formation energy: −1.855 eV per atom, from fcc Cu (space group Fm-3m) and F₂ molecules.", "Cohesive energy: 3.82 eV per atom, from free atoms. The elements' own are Cu 4.13, F 0.89.", "Magnetism: antiferromagnetic, with no net moment. Spins are opposed in all of the Cu–Cu pairs at 3.31 Å and in all at 3.47 Å. The spins form alternating (1 0 −2) layers, 2.5 Å apart. The moments within atomic spheres, whose radii are about 0.4 of each atom's shortest bond and so grow with it, are Cu ±0.74 μB.", "This is the lowest state found from 11 collinear starts. On the structure relaxed from parallel spins, rougher runs with fewer k-points give the states these energies in meV per Cu, by the share of Cu–Cu pairs that are opposed: this order (all at 3.32 Å, all at 3.46 Å and none at 4.48 Å), −23; none at 3.32 Å, all at 3.46 Å and none at 4.48 Å, −17.2; none at 3.32 Å, half at 3.46 Å and all at 4.48 Å, −11.6; none at 3.32 Å, half at 3.46 Å and none at 4.48 Å, −11.1; parallel, 0. With each relaxed and with the full k-points, this state lies 25 meV per Cu below parallel spins. The list leaves out further states, from −7.1 up.", "Band gap (r²SCAN+rVV10): 1.32 eV, indirect. The least direct gap is 1.52 eV. That is in the zone of the magnetic cell, which is twice as large as the crystal's primitive cell and folds its bands."]}, "run_times": {"this_calculation": ["r²SCAN+rVV10 single point, 14 runs: from 4 s (6 atoms, 160 k-points, light settings) to 11 s (12 atoms, 90 k-points, spin-polarised, light settings) on 4 vCPUs (AMD EPYC), summing to 1.7 min.", "r²SCAN+rVV10 single point, 5 runs (spin-polarised): from 5 s (12 atoms, 80 k-points, light settings) to 13 s (12 atoms, 294 k-points) on 16 vCPUs, summing to 40 s.", "r²SCAN+rVV10 relaxation, 2 runs (spin-polarised): 6 s (12 atoms, 72 k-points, 7 steps) and 9 s (6 atoms, 280 k-points, 10 steps) on 16 vCPUs (AMD EPYC).", "r²SCAN+rVV10 single point with band energies, 2 runs (12 atoms, 294 k-points, spin-polarised): 7 s (bands at 15 k-points) and 11 s (bands at 153 k-points) on 16 vCPUs (AMD EPYC).", "Together these used 26 vCPU-minutes."]}}